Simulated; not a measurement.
{"formula": "MnSiS4", "space_group": "C2/m", "property": "band gap", "method": {"name": "HSE06, without phonons or spin–orbit coupling", "program": "dft", "known_error": "In our tests on 44 magnetic insulators of 3d metals, HSE06 missed the measured gap, mostly an edge of absorption, by 0.7 eV on average, and was usually too wide."}, "notes": ["Whether the gap is direct is judged in the zone of the magnetic cell, which is twice as large as the crystal's primitive cell and folds its bands.", "The remaining notes are on the crystal's structure and ground state.", "r²SCAN+rVV10 can choose the wrong magnetic order, or give one to a crystal that really has none."], "values": {"band_gap_eV": 1.01, "gap_type": "indirect", "least_direct_gap_eV": 1.43}, "structure": {"cell": {"a": 12.881, "b": 3.308, "c": 5.762, "beta": 116.46}, "sites": [["Mn", "2a", 0, 0, 0], ["Si", "2d", 0, 0.5, 0.5], ["S", "4i", 0.1133, 0, 0.4501], ["S", "4i", 0.3867, 0, 0.0608]], "relaxed_in": "r²SCAN+rVV10", "starting_structure": "a calculated one from the Alexandria database"}, "ground_state": {"method": "r²SCAN+rVV10", "program": "dft", "energy_above_hull_meV_per_atom": 40, "band_gap_eV": 0.74, "magnetic_order": "antiferromagnetic"}, "run_times": {"this_property": ["HSE06 single point with band energies (12 atoms, 40 k-points, bands at 5 k-points, spin-polarised): 44 s on 16 vCPUs (AMD EPYC).", "PBEsol+U single point, 6 runs (12 atoms, 24 k-points, spin-polarised): 9 to 12 s each on 4 vCPUs (AMD EPYC), summing to 62 s.", "PBEsol+U search for the lowest filling of the orbitals (12 atoms, 24 k-points, spin-polarised, light settings): 7 s on 4 vCPUs (AMD EPYC).", "HSE06 single point with band energies (12 atoms, 40 k-points, bands at 5 k-points, spin-polarised): 3.3 min on 16 vCPUs (AMD EPYC).", "Together these used 69 vCPU-minutes."]}}